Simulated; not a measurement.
{"formula": "Sr3EuN2Cl2", "space_group": "Cm", "property": "effective masses", "method": {"name": "r²SCAN without spin–orbit coupling or phonons, as the bare bands' conductivity masses, averaged over each edge's carriers at 300 K", "program": "The DFT code and BoltzTraP2 26.3.1", "known_error": "Our tests don't cover masses that fail their checks, or that are from a gap under 0.1 eV."}, "notes": ["Carrier masses, by BoltzTraP2 on the DFT code's bands in r²SCAN without spin–orbit coupling, whose gap is 0.07 eV. They are averaged over the carriers in all of a band edge's valleys at 300 K, with one relaxation time. Below, k is in the reciprocal axes of the conventional cell. The figures in these notes are only a guide, and aren't given as values.", "Values are capped at 50 mₑ. A heavier mass is only rough, and the interpolation's noise can make it far too light.", "r²SCAN puts europium's filled 4f states too high, so the holes here may be theirs where a real crystal's aren't.", "The remaining notes are on the crystal's structure and ground state.", "r²SCAN can make the volume of a compound of divalent Eu 5% too small.", "r²SCAN puts europium's filled 4f states too high, so the real gap may be much wider than r²SCAN's.", "r²SCAN can choose the wrong magnetic order, or give one to a crystal that really has none."], "caution": "Some of these results are doubtful; see the notes after them.", "values": {"electron_mass_mₑ": null, "hole_mass_mₑ": null}, "structure": {"cell": {"a": 14.213, "b": 3.854, "c": 6.671, "beta": 98.93}, "sites": [["Sr", "2a", 0, 0, 0], ["Sr", "2a", 0.1963, 0, 0.7345], ["Sr", "2a", 0.5031, 0, 0.5024], ["Eu", "2a", 0.6897, 0, 0.2272], ["N", "2a", 0.1004, 0, 0.362], ["N", "2a", 0.5994, 0, 0.8732], ["Cl", "2a", 0.3477, 0, 0.1203], ["Cl", "2a", 0.8494, 0, 0.6143]], "relaxed_in": "r²SCAN", "starting_structure": "a calculated one, made by putting other elements into a structure from the Materials Project or the Crystallography Open Database and relaxing it with the learned potential PET-OMat"}, "ground_state": {"method": "r²SCAN", "program": "dft", "energy_above_hull_meV_per_atom": 9, "magnetic_order": "ferromagnetic", "kind_of_order_is_decided_in_this_method": false}, "notes_on_the_results": {"notes": ["Electrons, whose edge lies at the zone-boundary point k = (1, 0, 0): 0.52 mₑ along b, 0.62 at 15° from [10−1] and 0.83 at 25° from [101], with a harmonic mean of 0.63. Their density-of-states mass, that of one band with both spins which would hold as many carriers as all their valleys do, is 0.67 mₑ. At the edge's own wavevector, the next band of its spin lies 1.48 eV higher. Among the states within 0.1 eV of the edge, that vertical distance falls to about 0.39 eV. The other spin's edge lies about 0.14 eV higher.", "Holes, whose edge lies at the zone-boundary point k = (0.5, 0.5, 0): 26.6 mₑ along b, 92 at 3° from c and 470 at 3° from the normal to the bc plane, with a harmonic mean of 59. Their density-of-states mass, that of one band with both spins which would hold as many carriers as all their valleys do, is 24.2 mₑ. At the edge's own wavevector, the next band of its spin lies 0.09 eV lower. Among the states within 0.1 eV of the edge, that vertical distance falls to zero. The other spin's edge lies about 2.05 eV lower.", "With a gap under 0.1 eV the masses are unsure, since a slight error in the levels could close it, or change a light mass greatly.", "The remaining notes are on the crystal's structure and ground state.", "The magnetic order is undecided, since the lowest states are too close to rank with confidence."]}, "run_times": {"this_property": ["r²SCAN single point with band energies, 5 runs (8 atoms, 540 k-points, spin-polarised): from 34 s (bands at 260 k-points) to 70 s (bands at 82 k-points) on 16 vCPUs (Intel Xeon), summing to 4.6 min.", "BoltzTraP2, band interpolation and Boltzmann transport (8 atoms, 11 bands, 581 irreducible k-points): 9 s on 4 vCPUs (Intel Xeon).", "Together these used 74 vCPU-minutes."]}}